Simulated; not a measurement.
{"formula": "PrSbO4", "space_group": "P2_1/c", "property": "Mössbauer parameters", "of": {"nucleus": "121Sb"}, "method": {"name": "r²SCAN", "program": "our DFT code", "known_error": "In our tests its isomer shifts missed 16 measured ones by 0.5 mm/s on average, and its quadrupole couplings missed 83 measured ones of various elements, three of them Sb's, by 10% in the median."}, "notes": ["The parameters are for atoms at rest. Velocities are for the γ ray of 37.13 keV. The coupling is eQVzz, for the ground level's tabulated quadrupole moment Q of −543 mb (Stone, IAEA, INDC(NDS)-0833, 2021).", "The isomer shift is against InSb, from the density at the nucleus by a straight line that is fitted to the measured shifts of 16 sites. In our tests that line put InSb itself at +0.47 mm/s, and not at zero. How well it ranks similar crystals hasn't been tested. Any hyperfine field from the 4f moments of Pr is left out.", "Spin–orbit coupling is left out, which can move the gradients at and beside Sb. In our tests it moved some heavy elements' by next to nothing, and Bi's in Bi₂Se₃ by over half.", "The remaining notes are on the crystal's structure and ground state.", "Pr is calculated as trivalent, with its 4f electrons held in the core, so their moment and levels are left out. Its PAW file is pslibrary's, regenerated with an added f projector that was set by agreement with VASP.", "Pr's filled 4f level can really lie above the anions' bands, and narrow the gap greatly.", "The gap in r²SCAN is usually too narrow, unless a real 4f level lies inside it.", "The ground state's values with spin–orbit coupling are our DFT code's without it, plus the changes that VASP finds in r²SCAN, since our DFT code can't add it with our PAW files that hold 4f electrons in the core."], "caution": "The crystal's structure or ground state is in some doubt; see the notes after the results.", "structure": {"cell": {"a": 7.696, "b": 5.564, "c": 7.724, "beta": 100.81}, "sites": [["Pr", "4e", 0.1532, 0.2262, 0.4014], ["Sb", "4e", 0.3361, 0.7322, 0.1999], ["O", "4e", 0.1212, 0.5246, 0.1735], ["O", "4e", 0.1721, 0.5052, 0.6321], ["O", "4e", 0.333, 0.6472, 0.9467], ["O", "4e", 0.4412, 0.0872, 0.7936]], "relaxed_in": "r²SCAN", "starting_structure": "a calculated one from the Materials Project"}, "values": {"sites": {"Sb": {"isomer_shift_mm_per_s": 8.06, "quadrupole_coupling_mm_per_s": -3.24, "Vzz_1e21_V_per_m2": 7.39, "asymmetry": 0.15, "Vzz_axis": "towards a neighbouring O"}}}, "ground_state": {"method": "r²SCAN", "program": "our DFT code", "energy_above_hull_meV_per_atom": 0, "magnetic_order_without_4f_moments": "none"}, "notes_on_the_results": {"notes": ["By Löwdin's projections, Sb's valence shell holds 0.99 s and 1.76 p electrons, of which the p orbital along the axis of Vzz holds 0.58 electrons, and the two across it 0.59 each on average. These counts move charge from anions to cations, so they compare only between sites with like neighbours, and to about 0.03 electron. In our tests an imbalance of under 0.2 electron followed the gradient poorly. In a few test crystals an s electron was worth about −19 mm/s of shift, and a p electron +1.", "The remaining notes are on the crystal's structure and ground state.", "Only estimates put some other structures of this formula higher, so one may still be lower. They rest partly on a stored DFT result in our DFT code's r²SCAN+rVV10, shifted by a fit to the scale of our DFT code's r²SCAN, and partly on a structure that a learned potential relaxed, and DFT didn't."]}, "run_times": {"this_property": ["Our DFT code, r²SCAN single point with electric field gradients (24 atoms, 120 k-points): 12 s on 16 vCPUs (AMD EPYC).", "Our DFT code, r²SCAN single point (24 atoms, 120 k-points): 19 s on 16 vCPUs (AMD EPYC).", "Together these used 8.3 vCPU-minutes."]}}